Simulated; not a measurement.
{"material": "amorphous Sn₀.₇Ta₀.₃O₂.₁₅ on GaN", "family": "amorphous insulators on GaN and silicon carbide", "design": {"channel": "GaN", "host": "Sn", "guest": "Ta", "share": 0.3, "nitrogen": 0}, "what": "one periodic stack of amorphous Sn₀.₇Ta₀.₃O₂.₁₅ and GaN(0001), with two interfaces", "formula": "Ga120Sn24Ta10H18N120O82", "method": "Quenched from the melt with the learned potential PET-MAD, and partly relaxed in r²SCAN with the channel's inner planes held. The barriers use this stack's line-up, HSE06 edges for the channel, and dielectric-dependent PBE0 edges for the vibrating glass. The channel is two mirrored halves, whose backs are capped with hydrogen and face each other across a gap.", "check_against_measurements": {"summary": "Barriers for holes were compared with 18 photoemission values from three groups, mostly of simple oxides on GaN. A change of insulator within one group's values was 0.63 eV off, against 1.03 eV for predicting no change, but among the metal oxides alone it was hardly better than predicting no change. Barriers for electrons failed the same check (1.6 eV off, no better than no change), and oxynitrides, the interface's own dipole and the other properties are unchecked.", "properties": {"barrier for holes": {"bar": "missed, with an error in a change of 0.63 eV, where 0.5 was allowed and predicting no change gives 1.03", "least_change_taken_as_resolved": "0.65 eV"}}, "failed": {"barrier for electrons": "an error in a change of 1.63 eV, against a bar of 0.50 and 1.60 for predicting no change"}}, "known_limit": "Against 12 measured cases on GaN and SiC, ten of this method's conduction edges were within about 0.8 eV, as often high as low. MgO's was about 3 eV too low, and that of an oxide of Al and Ti 1.5 eV too high. So a change in the barrier for electrons between insulators was no better than predicting none.", "caveats": ["By our own rule, a cell is partly crystallised if its cations' strongest Bragg peak is over half a perfect crystal's. Glassy ones have 0.15 to 0.4 of it, and some lie between.", "The hybrid's gaps of these glasses can miss those of real films by about 2 eV either way. Silica's is 9.9 eV against a measured 8.9 (Afanas'ev and Stesmans, 2000), and MgO's barriers on GaN are 2.3 eV for holes and 0.1 for electrons, against a measured 1.2 and 2.8 (Supardan and colleagues, 2019)."], "quench_ps": 13.8, "partly_crystallised": false, "strongest_bragg_peak_of_the_cations": 0.315, "barriers_ev": {"electrons": -0.265, "holes": 1.241}, "r2scan_gap_at_one_k_point_ev": 2.037, "largest_force_left_ev_angstrom": 0.051, "structure_from_learned_potential": {"lattice_angstrom": [[9.567, 5.524, 0.0], [-9.567, 5.524, 0.0], [0.0, 0.0, 46.111]], "sites_fractional": [["Ga", 0.0039, 0.5009, 0.6046], ["Ga", 0.1663, 0.8344, 0.6077], ["Ga", 0.9975, 0.9979, 0.6085], ["Ga", 0.1665, 0.3336, 0.6108], ["Ga", 0.3373, 0.6707, 0.607], ["Ga", 0.3301, 0.1664, 0.6085], ["Ga", 0.504, 0.5025, 0.6084], ["Ga", 0.6657, 0.8308, 0.6082], ["Ga", 0.499, 0.0027, 0.6104], ["Ga", 0.6663, 0.3316, 0.6078], ["Ga", 0.832, 0.6632, 0.6093], ["Ga", 0.8342, 0.1655, 0.6059], ["N", 0.169, 0.6697, 0.5931], ["N", 0.3313, 0.0006, 0.5944], ["N", 0.1631, 0.1659, 0.595], ["N", 0.3345, 0.5001, 0.595], ["N", 0.5047, 0.8394, 0.5945], ["N", 0.5002, 0.3329, 0.5945], ["N", 0.6697, 0.667, 0.5943], ["N", 0.832, 0.996, 0.5935], ["N", 0.6673, 0.167, 0.5942], ["N", 0.8329, 0.4988, 0.5944], ["N", 0.9972, 0.8303, 0.5947], ["N", 0.0027, 0.3327, 0.5939], ["Ga", 0.1676, 0.6679, 0.5515], ["Ga", 0.3335, 0.0003, 0.5525], ["Ga", 0.1661, 0.1667, 0.5527], ["Ga", 0.3331, 0.4995, 0.5527], ["Ga", 0.5012, 0.835, 0.5524], ["Ga", 0.4998, 0.3332, 0.5524], ["Ga", 0.6672, 0.6668, 0.5522], ["Ga", 0.8331, 0.9986, 0.5519], ["Ga", 0.6661, 0.1663, 0.5522], ["Ga", 0.8326, 0.5, 0.552], ["Ga", 0.9996, 0.833, 0.5525], ["Ga", 0.0011, 0.3327, 0.5518], ["N", 0.0, 0.5, 0.5383], ["N", 0.1667, 0.8333, 0.5383], ["N", 0.0, 0.0, 0.5383], ["N", 0.1667, 0.3333, 0.5383], ["N", 0.3333, 0.6667, 0.5383], ["N", 0.3333, 0.1667, 0.5383], ["N", 0.5, 0.5, 0.5383], ["N", 0.6667, 0.8333, 0.5383], ["N", 0.5, 0.0, 0.5383], ["N", 0.6667, 0.3333, 0.5383], ["N", 0.8333, 0.6667, 0.5383], ["N", 0.8333, 0.1667, 0.5383], ["Ga", 0.0, 0.5, 0.4958], ["Ga", 0.1667, 0.8333, 0.4958], ["Ga", 0.0, 0.0, 0.4958], ["Ga", 0.1667, 0.3333, 0.4958], ["Ga", 0.3333, 0.6667, 0.4958], ["Ga", 0.3333, 0.1667, 0.4958], ["Ga", 0.5, 0.5, 0.4958], ["Ga", 0.6667, 0.8333, 0.4958], ["Ga", 0.5, 0.0, 0.4958], ["Ga", 0.6667, 0.3333, 0.4958], ["Ga", 0.8333, 0.6667, 0.4958], ["Ga", 0.8333, 0.1667, 0.4958], ["N", 0.1667, 0.6667, 0.4819], ["N", 0.3333, 1.0, 0.4819], ["N", 0.1667, 0.1667, 0.4819], ["N", 0.3333, 0.5, 0.4819], ["N", 0.5, 0.8333, 0.4819], ["N", 0.5, 0.3333, 0.4819], ["N", 0.6667, 0.6667, 0.4819], ["N", 0.8333, 1.0, 0.4819], ["N", 0.6667, 0.1667, 0.4819], ["N", 0.8333, 0.5, 0.4819], ["N", 0.0, 0.8333, 0.4819], ["N", 1.0, 0.3333, 0.4819], ["Ga", 0.1667, 0.6667, 0.4395], ["Ga", 0.3333, 1.0, 0.4395], ["Ga", 0.1667, 0.1667, 0.4395], ["Ga", 0.3333, 0.5, 0.4395], ["Ga", 0.5, 0.8333, 0.4395], ["Ga", 0.5, 0.3333, 0.4395], ["Ga", 0.6667, 0.6667, 0.4395], ["Ga", 0.8333, 1.0, 0.4395], ["Ga", 0.6667, 0.1667, 0.4395], ["Ga", 0.8333, 0.5, 0.4395], ["Ga", 0.0, 0.8333, 0.4395], ["Ga", 1.0, 0.3333, 0.4395], ["N", 0.0, 0.5, 0.4256], ["N", 0.1667, 0.8333, 0.4256], ["N", 0.0, 0.0, 0.4256], ["N", 0.1667, 0.3333, 0.4256], ["N", 0.3333, 0.6667, 0.4256], ["N", 0.3333, 0.1667, 0.4256], ["N", 0.5, 0.5, 0.4256], ["N", 0.6667, 0.8333, 0.4256], ["N", 0.5, 0.0, 0.4256], ["N", 0.6667, 0.3333, 0.4256], ["N", 0.8333, 0.6667, 0.4256], ["N", 0.8333, 0.1667, 0.4256], ["Ga", 0.0, 0.5, 0.3832], ["Ga", 0.1667, 0.8333, 0.3832], ["Ga", 0.0, 0.0, 0.3832], ["Ga", 0.1667, 0.3333, 0.3832], ["Ga", 0.3333, 0.6667, 0.3832], ["Ga", 0.3333, 0.1667, 0.3832], ["Ga", 0.5, 0.5, 0.3832], ["Ga", 0.6667, 0.8333, 0.3832], ["Ga", 0.5, 0.0, 0.3832], ["Ga", 0.6667, 0.3333, 0.3832], ["Ga", 0.8333, 0.6667, 0.3832], ["Ga", 0.8333, 0.1667, 0.3832], ["N", 0.1667, 0.6667, 0.3693], ["N", 0.3333, 1.0, 0.3693], ["N", 0.1667, 0.1667, 0.3693], ["N", 0.3333, 0.5, 0.3693], ["N", 0.5, 0.8333, 0.3693], ["N", 0.5, 0.3333, 0.3693], ["N", 0.6667, 0.6667, 0.3693], ["N", 0.8333, 1.0, 0.3693], ["N", 0.6667, 0.1667, 0.3693], ["N", 0.8333, 0.5, 0.3693], ["N", 0.0, 0.8333, 0.3693], ["N", 1.0, 0.3333, 0.3693], ["H", 0.3333, 1.0, 0.3472], ["H", 0.1667, 0.1667, 0.3472], ["H", 0.3333, 0.5, 0.3472], ["H", 0.5, 0.8333, 0.3472], ["H", 0.6667, 0.6667, 0.3472], ["H", 0.6667, 0.1667, 0.3472], ["H", 0.8333, 0.5, 0.3472], ["H", 0.0, 0.8333, 0.3472], ["H", 1.0, 0.3333, 0.3472], ["Ga", 0.0034, 0.5026, 0.0015], ["Ga", 0.1665, 0.8366, 0.9982], ["Ga", 0.0056, 0.0076, 0.9997], ["Ga", 0.1697, 0.3351, 0.0006], ["Ga", 0.3353, 0.6702, 0.0007], ["Ga", 0.3379, 0.17, 0.9995], ["Ga", 0.5023, 0.5061, 0.9993], ["Ga", 0.672, 0.8414, 0.0002], ["Ga", 0.5052, 0.0057, 0.9996], ["Ga", 0.6692, 0.3396, 0.999], ["Ga", 0.8354, 0.6701, 0.0007], ["Ga", 0.8368, 0.1726, 0.002], ["N", 0.1695, 0.6716, 0.0141], ["N", 0.3349, 1.0, 0.0133], ["N", 0.1727, 0.1714, 0.0144], ["N", 0.336, 0.5029, 0.014], ["N", 0.5027, 0.8374, 0.0137], ["N", 0.5044, 0.3413, 0.0137], ["N", 0.6694, 0.6727, 0.0136], ["N", 0.8373, 0.0045, 0.0144], ["N", 0.6695, 0.1744, 0.0144], ["N", 0.836, 0.5027, 0.014], ["N", 0.0008, 0.8382, 0.0136], ["N", 0.0044, 0.3375, 0.0149], ["Ga", 0.1674, 0.668, 0.0562], ["Ga", 0.3333, 0.9996, 0.0555], ["Ga", 0.1679, 0.1673, 0.0562], ["Ga", 0.334, 0.5001, 0.0562], ["Ga", 0.5004, 0.8342, 0.056], ["Ga", 0.5006, 0.3344, 0.0558], ["Ga", 0.6669, 0.6674, 0.056], ["Ga", 0.8341, 0.0002, 0.0564], ["Ga", 0.6667, 0.168, 0.0563], ["Ga", 0.8331, 0.4996, 0.0563], ["Ga", 0.0006, 0.8343, 0.0558], ["Ga", 0.0009, 0.3339, 0.0567], ["N", 0.0, 0.5, 0.0702], ["N", 0.1667, 0.8333, 0.0702], ["N", 0.0, 0.0, 0.0702], ["N", 0.1667, 0.3333, 0.0702], ["N", 0.3333, 0.6667, 0.0702], ["N", 0.3333, 0.1667, 0.0702], ["N", 0.5, 0.5, 0.0702], ["N", 0.6667, 0.8333, 0.0702], ["N", 0.5, 0.0, 0.0702], ["N", 0.6667, 0.3333, 0.0702], ["N", 0.8333, 0.6667, 0.0702], ["N", 0.8333, 0.1667, 0.0702], ["Ga", 0.0, 0.5, 0.1126], ["Ga", 0.1667, 0.8333, 0.1126], ["Ga", 0.0, 0.0, 0.1126], ["Ga", 0.1667, 0.3333, 0.1126], ["Ga", 0.3333, 0.6667, 0.1126], ["Ga", 0.3333, 0.1667, 0.1126], ["Ga", 0.5, 0.5, 0.1126], ["Ga", 0.6667, 0.8333, 0.1126], ["Ga", 0.5, 0.0, 0.1126], ["Ga", 0.6667, 0.3333, 0.1126], ["Ga", 0.8333, 0.6667, 0.1126], ["Ga", 0.8333, 0.1667, 0.1126], ["N", 0.1667, 0.6667, 0.1265], ["N", 0.3333, 1.0, 0.1265], ["N", 0.1667, 0.1667, 0.1265], ["N", 0.3333, 0.5, 0.1265], ["N", 0.5, 0.8333, 0.1265], ["N", 0.5, 0.3333, 0.1265], ["N", 0.6667, 0.6667, 0.1265], ["N", 0.8333, 1.0, 0.1265], ["N", 0.6667, 0.1667, 0.1265], ["N", 0.8333, 0.5, 0.1265], ["N", 0.0, 0.8333, 0.1265], ["N", 1.0, 0.3333, 0.1265], ["Ga", 0.1667, 0.6667, 0.169], ["Ga", 0.3333, 1.0, 0.169], ["Ga", 0.1667, 0.1667, 0.169], ["Ga", 0.3333, 0.5, 0.169], ["Ga", 0.5, 0.8333, 0.169], ["Ga", 0.5, 0.3333, 0.169], ["Ga", 0.6667, 0.6667, 0.169], ["Ga", 0.8333, 1.0, 0.169], ["Ga", 0.6667, 0.1667, 0.169], ["Ga", 0.8333, 0.5, 0.169], ["Ga", 0.0, 0.8333, 0.169], ["Ga", 1.0, 0.3333, 0.169], ["N", 0.0, 0.5, 0.1829], ["N", 0.1667, 0.8333, 0.1829], ["N", 0.0, 0.0, 0.1829], ["N", 0.1667, 0.3333, 0.1829], ["N", 0.3333, 0.6667, 0.1829], ["N", 0.3333, 0.1667, 0.1829], ["N", 0.5, 0.5, 0.1829], ["N", 0.6667, 0.8333, 0.1829], ["N", 0.5, 0.0, 0.1829], ["N", 0.6667, 0.3333, 0.1829], ["N", 0.8333, 0.6667, 0.1829], ["N", 0.8333, 0.1667, 0.1829], ["Ga", 0.0, 0.5, 0.2253], ["Ga", 0.1667, 0.8333, 0.2253], ["Ga", 0.0, 0.0, 0.2253], ["Ga", 0.1667, 0.3333, 0.2253], ["Ga", 0.3333, 0.6667, 0.2253], ["Ga", 0.3333, 0.1667, 0.2253], ["Ga", 0.5, 0.5, 0.2253], ["Ga", 0.6667, 0.8333, 0.2253], ["Ga", 0.5, 0.0, 0.2253], ["Ga", 0.6667, 0.3333, 0.2253], ["Ga", 0.8333, 0.6667, 0.2253], ["Ga", 0.8333, 0.1667, 0.2253], ["N", 0.1667, 0.6667, 0.2392], ["N", 0.3333, 1.0, 0.2392], ["N", 0.1667, 0.1667, 0.2392], ["N", 0.3333, 0.5, 0.2392], ["N", 0.5, 0.8333, 0.2392], ["N", 0.5, 0.3333, 0.2392], ["N", 0.6667, 0.6667, 0.2392], ["N", 0.8333, 1.0, 0.2392], ["N", 0.6667, 0.1667, 0.2392], ["N", 0.8333, 0.5, 0.2392], ["N", 0.0, 0.8333, 0.2392], ["N", 1.0, 0.3333, 0.2392], ["H", 0.3333, 1.0, 0.2613], ["H", 0.1667, 0.1667, 0.2613], ["H", 0.3333, 0.5, 0.2613], ["H", 0.5, 0.8333, 0.2613], ["H", 0.6667, 0.6667, 0.2613], ["H", 0.6667, 0.1667, 0.2613], ["H", 0.8333, 0.5, 0.2613], ["H", 0.0, 0.8333, 0.2613], ["H", 1.0, 0.3333, 0.2613], ["O", 0.6742, 0.7647, 0.8554], ["Sn", 0.6599, 0.509, 0.9337], ["O", 0.5253, 0.5438, 0.9589], ["O", 0.6599, 0.9847, 0.6906], ["Ta", 0.7856, 0.7071, 0.8736], ["O", 0.4013, 0.7693, 0.8647], ["O", 0.8799, 0.0657, 0.9145], ["Sn", 0.3259, 0.5535, 0.7264], ["O", 0.347, 0.7106, 0.6451], ["O", 0.4778, 0.3345, 0.6933], ["O", 0.3994, 0.5627, 0.6856], ["O", 0.0033, 0.3203, 0.7493], ["Sn", 0.4798, 0.9199, 0.711], ["O", 0.6596, 0.1491, 0.9114], ["Ta", 0.084, 0.9666, 0.8327], ["O", 0.2652, 0.0155, 0.8106], ["O", 0.7787, 0.5943, 0.8442], ["Sn", 0.3156, 0.5608, 0.8689], ["O", 0.1193, 0.6246, 0.9126], ["O", 0.0202, 0.4761, 0.7956], ["O", 0.5194, 0.3337, 0.9093], ["O", 0.0747, 0.3498, 0.9118], ["Sn", 0.4341, 0.4477, 0.8004], ["Ta", 0.0668, 0.1803, 0.9314], ["O", 0.4714, 0.9338, 0.7542], ["O", 0.27, 0.7941, 0.7028], ["O", 0.9972, 0.6454, 0.6912], ["Sn", 0.3282, 0.9113, 0.7839], ["O", 0.8579, 0.3222, 0.6933], ["O", 0.7066, 0.2152, 0.7525], ["O", 0.4713, 0.089, 0.7078], ["Sn", 0.9351, 0.9354, 0.734], ["O", 0.631, 0.6156, 0.795], ["O", 0.0085, 0.7925, 0.8125], ["O", 0.8177, 0.8357, 0.6932], ["O", 0.9512, 0.1053, 0.7006], ["Ta", 0.2015, 0.5517, 0.8063], ["O", 0.5211, 0.0622, 0.8006], ["O", 0.1452, 0.5335, 0.7019], ["O", 0.6129, 0.8534, 0.7934], ["O", 0.0171, 0.5103, 0.6447], ["Sn", 0.9994, 0.6706, 0.9375], ["O", 0.1581, 0.3451, 0.9605], ["O", 0.7727, 0.4522, 0.7899], ["O", 0.0762, 0.0923, 0.7566], ["O", 0.019, 0.0722, 0.816], ["O", 0.3241, 0.3909, 0.8767], ["Sn", 0.6084, 0.6611, 0.6807], ["Sn", 0.4974, 0.166, 0.9375], ["O", 0.1722, 0.3376, 0.6505], ["Sn", 0.4899, 0.1851, 0.6716], ["O", 0.5619, 0.8815, 0.9127], ["Sn", 0.6674, 0.0397, 0.7741], ["Sn", 0.5492, 0.815, 0.8341], ["O", 0.6684, 0.862, 0.9597], ["O", 0.9586, 0.8659, 0.8657], ["O", 0.6274, 0.0062, 0.8499], ["O", 0.8401, 0.7657, 0.7625], ["Ta", 0.8111, 0.0012, 0.6712], ["O", 0.0618, 0.8834, 0.7125], ["Sn", 0.1835, 0.6694, 0.6669], ["Sn", 0.8513, 0.4675, 0.6699], ["O", 0.8381, 0.1693, 0.9626], ["Sn", 0.4653, 0.1939, 0.8175], ["O", 0.6741, 0.8194, 0.649], ["Sn", 0.822, 0.6451, 0.8], ["Sn", 0.0252, 0.3132, 0.7061], ["O", 0.1598, 0.8232, 0.7592], ["Sn", 0.3363, 0.3605, 0.6728], ["Ta", 0.1113, 0.6839, 0.7316], ["O", 0.339, 0.5784, 0.9118], ["O", 0.2165, 0.0934, 0.8594], ["O", 0.487, 0.1632, 0.8594], ["O", 0.7558, 0.9434, 0.7474], ["O", 0.8325, 0.6419, 0.6508], ["O", 0.2169, 0.6189, 0.7532], ["O", 0.1426, 0.8184, 0.6481], ["O", 0.3045, 0.751, 0.8069], ["O", 0.1495, 0.512, 0.845], ["Sn", 0.0329, 0.2033, 0.7824], ["O", 0.659, 0.3495, 0.9579], ["O", 0.6315, 0.6094, 0.7206], ["Ta", 0.3638, 0.2471, 0.8795], ["O", 0.8285, 0.6456, 0.9606], ["O", 0.5236, 0.5095, 0.6478], ["O", 0.5449, 0.036, 0.9605], ["O", 0.2205, 0.3446, 0.7126], ["O", 0.4437, 0.3435, 0.8385], ["O", 0.4975, 0.7527, 0.7231], ["O", 0.4045, 0.5895, 0.8261], ["Ta", 0.1639, 0.5085, 0.935], ["O", 0.843, 0.1384, 0.6446], ["O", 0.1419, 0.8286, 0.9591], ["O", 0.0284, 0.0521, 0.9612], ["O", 0.6759, 0.3359, 0.6489], ["O", 0.2096, 0.377, 0.7964], ["O", 0.969, 0.9666, 0.6483], ["O", 0.8507, 0.1925, 0.7933], ["O", 0.4498, 0.2927, 0.7831], ["O", 0.8442, 0.6113, 0.9064], ["O", 0.2072, 0.1795, 0.9105], ["Sn", 0.5155, 0.7036, 0.9349], ["O", 0.0196, 0.5148, 0.9612], ["Ta", 0.7183, 0.0424, 0.9345], ["Ta", 0.8598, 0.372, 0.768], ["Sn", 0.6313, 0.7232, 0.756], ["O", 0.332, 0.1883, 0.648], ["O", 0.4915, 0.0345, 0.6484], ["O", 0.3766, 0.0374, 0.9057], ["O", 0.3571, 0.1784, 0.961], ["Sn", 0.5079, 0.0039, 0.8815], ["O", 0.6377, 0.6507, 0.9082], ["Sn", 0.9859, 0.821, 0.6727], ["O", 0.3348, 0.6514, 0.9607], ["O", 0.9356, 0.5296, 0.7423], ["O", 0.4246, 0.5581, 0.7639]]}, "structure_after_r2scan": {"lattice_angstrom": [[9.567, 5.524, 0.0], [-9.567, 5.524, 0.0], [0.0, 0.0, 46.111]], "sites_fractional": [["Ga", 0.0009, 0.4975, 0.6051], ["Ga", 0.164, 0.8315, 0.608], ["Ga", 0.9949, 0.995, 0.6087], ["Ga", 0.165, 0.3306, 0.6106], ["Ga", 0.3347, 0.6678, 0.6074], ["Ga", 0.3278, 0.1631, 0.6083], ["Ga", 0.5015, 0.4989, 0.6081], ["Ga", 0.6632, 0.8275, 0.6081], ["Ga", 0.4971, 0.0001, 0.61], ["Ga", 0.664, 0.3288, 0.608], ["Ga", 0.8298, 0.6604, 0.6094], ["Ga", 0.8316, 0.1621, 0.6063], ["N", 0.1662, 0.6666, 0.5936], ["N", 0.3289, 0.9974, 0.5945], ["N", 0.161, 0.1628, 0.595], ["N", 0.3327, 0.4979, 0.5951], ["N", 0.5018, 0.8359, 0.5947], ["N", 0.4981, 0.3296, 0.5946], ["N", 0.6677, 0.664, 0.5944], ["N", 0.8297, 0.9933, 0.5937], ["N", 0.6657, 0.1649, 0.5943], ["N", 0.8307, 0.4963, 0.5947], ["N", 0.9953, 0.8277, 0.595], ["N", 0.0003, 0.3298, 0.5943], ["Ga", 0.1674, 0.6676, 0.5516], ["Ga", 0.333, 0.9998, 0.5524], ["Ga", 0.1658, 0.1663, 0.5527], ["Ga", 0.3329, 0.4993, 0.5527], ["Ga", 0.5008, 0.8346, 0.5524], ["Ga", 0.4997, 0.3327, 0.5523], ["Ga", 0.6671, 0.6666, 0.5522], ["Ga", 0.8329, 0.9986, 0.5519], ["Ga", 0.666, 0.1661, 0.5522], ["Ga", 0.8323, 0.4998, 0.552], ["Ga", 0.9993, 0.8326, 0.5525], ["Ga", 0.0008, 0.3324, 0.552], ["N", 0.0, 0.5, 0.5383], ["N", 0.1667, 0.8333, 0.5383], ["N", 0.0, 0.0, 0.5383], ["N", 0.1667, 0.3333, 0.5383], ["N", 0.3333, 0.6667, 0.5383], ["N", 0.3333, 0.1667, 0.5383], ["N", 0.5, 0.5, 0.5383], ["N", 0.6667, 0.8333, 0.5383], ["N", 0.5, 0.0, 0.5383], ["N", 0.6667, 0.3333, 0.5383], ["N", 0.8333, 0.6667, 0.5383], ["N", 0.8333, 0.1667, 0.5383], ["Ga", 0.0, 0.5, 0.4958], ["Ga", 0.1667, 0.8333, 0.4958], ["Ga", 0.0, 0.0, 0.4958], ["Ga", 0.1667, 0.3333, 0.4958], ["Ga", 0.3333, 0.6667, 0.4958], ["Ga", 0.3333, 0.1667, 0.4958], ["Ga", 0.5, 0.5, 0.4958], ["Ga", 0.6667, 0.8333, 0.4958], ["Ga", 0.5, 0.0, 0.4958], ["Ga", 0.6667, 0.3333, 0.4958], ["Ga", 0.8333, 0.6667, 0.4958], ["Ga", 0.8333, 0.1667, 0.4958], ["N", 0.1667, 0.6667, 0.4819], ["N", 0.3333, 1.0, 0.4819], ["N", 0.1667, 0.1667, 0.4819], ["N", 0.3333, 0.5, 0.4819], ["N", 0.5, 0.8333, 0.4819], ["N", 0.5, 0.3333, 0.4819], ["N", 0.6667, 0.6667, 0.4819], ["N", 0.8333, 1.0, 0.4819], ["N", 0.6667, 0.1667, 0.4819], ["N", 0.8333, 0.5, 0.4819], ["N", 0.0, 0.8333, 0.4819], ["N", 1.0, 0.3333, 0.4819], ["Ga", 0.1667, 0.6667, 0.4395], ["Ga", 0.3333, 1.0, 0.4395], ["Ga", 0.1667, 0.1667, 0.4395], ["Ga", 0.3333, 0.5, 0.4395], ["Ga", 0.5, 0.8333, 0.4395], ["Ga", 0.5, 0.3333, 0.4395], ["Ga", 0.6667, 0.6667, 0.4395], ["Ga", 0.8333, 1.0, 0.4395], ["Ga", 0.6667, 0.1667, 0.4395], ["Ga", 0.8333, 0.5, 0.4395], ["Ga", 0.0, 0.8333, 0.4395], ["Ga", 1.0, 0.3333, 0.4395], ["N", 0.0, 0.5, 0.4256], ["N", 0.1667, 0.8333, 0.4256], ["N", 0.0, 0.0, 0.4256], ["N", 0.1667, 0.3333, 0.4256], ["N", 0.3333, 0.6667, 0.4256], ["N", 0.3333, 0.1667, 0.4256], ["N", 0.5, 0.5, 0.4256], ["N", 0.6667, 0.8333, 0.4256], ["N", 0.5, 0.0, 0.4256], ["N", 0.6667, 0.3333, 0.4256], ["N", 0.8333, 0.6667, 0.4256], ["N", 0.8333, 0.1667, 0.4256], ["Ga", 0.0, 0.5, 0.3832], ["Ga", 0.1667, 0.8333, 0.3832], ["Ga", 0.0, 0.0, 0.3832], ["Ga", 0.1667, 0.3333, 0.3832], ["Ga", 0.3333, 0.6667, 0.3832], ["Ga", 0.3333, 0.1667, 0.3832], ["Ga", 0.5, 0.5, 0.3832], ["Ga", 0.6667, 0.8333, 0.3832], ["Ga", 0.5, 0.0, 0.3832], ["Ga", 0.6667, 0.3333, 0.3832], ["Ga", 0.8333, 0.6667, 0.3832], ["Ga", 0.8333, 0.1667, 0.3832], ["N", 0.1667, 0.6667, 0.3693], ["N", 0.3333, 1.0, 0.3693], ["N", 0.1667, 0.1667, 0.3693], ["N", 0.3333, 0.5, 0.3693], ["N", 0.5, 0.8333, 0.3693], ["N", 0.5, 0.3333, 0.3693], ["N", 0.6667, 0.6667, 0.3693], ["N", 0.8333, 1.0, 0.3693], ["N", 0.6667, 0.1667, 0.3693], ["N", 0.8333, 0.5, 0.3693], ["N", 0.0, 0.8333, 0.3693], ["N", 1.0, 0.3333, 0.3693], ["H", 0.3333, 1.0, 0.3472], ["H", 0.1667, 0.1667, 0.3472], ["H", 0.3333, 0.5, 0.3472], ["H", 0.5, 0.8333, 0.3472], ["H", 0.6667, 0.6667, 0.3472], ["H", 0.6667, 0.1667, 0.3472], ["H", 0.8333, 0.5, 0.3472], ["H", 0.0, 0.8333, 0.3472], ["H", 1.0, 0.3333, 0.3472], ["Ga", 0.0021, 0.5011, 0.0017], ["Ga", 0.1649, 0.8349, 0.9982], ["Ga", 0.0045, 0.0062, 1.0], ["Ga", 0.1684, 0.3337, 0.001], ["Ga", 0.334, 0.6685, 0.0008], ["Ga", 0.3368, 0.1683, 0.9997], ["Ga", 0.5011, 0.5042, 0.9998], ["Ga", 0.6709, 0.8395, 0.0005], ["Ga", 0.5037, 0.0035, 0.0], ["Ga", 0.6679, 0.3376, 0.9992], ["Ga", 0.8341, 0.6684, 0.0008], ["Ga", 0.8354, 0.1709, 0.002], ["N", 0.1685, 0.6702, 0.014], ["N", 0.3337, 0.9982, 0.0133], ["N", 0.1718, 0.1702, 0.0144], ["N", 0.3349, 0.5016, 0.0141], ["N", 0.5018, 0.8355, 0.0137], ["N", 0.5035, 0.3395, 0.0137], ["N", 0.6685, 0.6712, 0.0137], ["N", 0.8362, 0.0032, 0.0144], ["N", 0.6685, 0.1728, 0.0143], ["N", 0.8348, 0.5012, 0.014], ["N", 0.9996, 0.8367, 0.0135], ["N", 0.003, 0.3359, 0.0148], ["Ga", 0.1673, 0.668, 0.0562], ["Ga", 0.333, 0.9993, 0.0557], ["Ga", 0.1677, 0.1672, 0.0563], ["Ga", 0.3337, 0.4999, 0.0563], ["Ga", 0.5002, 0.8339, 0.0562], ["Ga", 0.5004, 0.3342, 0.0559], ["Ga", 0.6669, 0.6673, 0.0562], ["Ga", 0.8339, 0.0, 0.0565], ["Ga", 0.6666, 0.1679, 0.0564], ["Ga", 0.8329, 0.4995, 0.0563], ["Ga", 0.0003, 0.8341, 0.0559], ["Ga", 0.0006, 0.3337, 0.0568], ["N", 0.0, 0.5, 0.0702], ["N", 0.1667, 0.8333, 0.0702], ["N", 0.0, 0.0, 0.0702], ["N", 0.1667, 0.3333, 0.0702], ["N", 0.3333, 0.6667, 0.0702], ["N", 0.3333, 0.1667, 0.0702], ["N", 0.5, 0.5, 0.0702], ["N", 0.6667, 0.8333, 0.0702], ["N", 0.5, 0.0, 0.0702], ["N", 0.6667, 0.3333, 0.0702], ["N", 0.8333, 0.6667, 0.0702], ["N", 0.8333, 0.1667, 0.0702], ["Ga", 0.0, 0.5, 0.1126], ["Ga", 0.1667, 0.8333, 0.1126], ["Ga", 0.0, 0.0, 0.1126], ["Ga", 0.1667, 0.3333, 0.1126], ["Ga", 0.3333, 0.6667, 0.1126], ["Ga", 0.3333, 0.1667, 0.1126], ["Ga", 0.5, 0.5, 0.1126], ["Ga", 0.6667, 0.8333, 0.1126], ["Ga", 0.5, 0.0, 0.1126], ["Ga", 0.6667, 0.3333, 0.1126], ["Ga", 0.8333, 0.6667, 0.1126], ["Ga", 0.8333, 0.1667, 0.1126], ["N", 0.1667, 0.6667, 0.1265], ["N", 0.3333, 1.0, 0.1265], ["N", 0.1667, 0.1667, 0.1265], ["N", 0.3333, 0.5, 0.1265], ["N", 0.5, 0.8333, 0.1265], ["N", 0.5, 0.3333, 0.1265], ["N", 0.6667, 0.6667, 0.1265], ["N", 0.8333, 1.0, 0.1265], ["N", 0.6667, 0.1667, 0.1265], ["N", 0.8333, 0.5, 0.1265], ["N", 0.0, 0.8333, 0.1265], ["N", 1.0, 0.3333, 0.1265], ["Ga", 0.1667, 0.6667, 0.169], ["Ga", 0.3333, 1.0, 0.169], ["Ga", 0.1667, 0.1667, 0.169], ["Ga", 0.3333, 0.5, 0.169], ["Ga", 0.5, 0.8333, 0.169], ["Ga", 0.5, 0.3333, 0.169], ["Ga", 0.6667, 0.6667, 0.169], ["Ga", 0.8333, 1.0, 0.169], ["Ga", 0.6667, 0.1667, 0.169], ["Ga", 0.8333, 0.5, 0.169], ["Ga", 0.0, 0.8333, 0.169], ["Ga", 1.0, 0.3333, 0.169], ["N", 0.0, 0.5, 0.1829], ["N", 0.1667, 0.8333, 0.1829], ["N", 0.0, 0.0, 0.1829], ["N", 0.1667, 0.3333, 0.1829], ["N", 0.3333, 0.6667, 0.1829], ["N", 0.3333, 0.1667, 0.1829], ["N", 0.5, 0.5, 0.1829], ["N", 0.6667, 0.8333, 0.1829], ["N", 0.5, 0.0, 0.1829], ["N", 0.6667, 0.3333, 0.1829], ["N", 0.8333, 0.6667, 0.1829], ["N", 0.8333, 0.1667, 0.1829], ["Ga", 0.0, 0.5, 0.2253], ["Ga", 0.1667, 0.8333, 0.2253], ["Ga", 0.0, 0.0, 0.2253], ["Ga", 0.1667, 0.3333, 0.2253], ["Ga", 0.3333, 0.6667, 0.2253], ["Ga", 0.3333, 0.1667, 0.2253], ["Ga", 0.5, 0.5, 0.2253], ["Ga", 0.6667, 0.8333, 0.2253], ["Ga", 0.5, 0.0, 0.2253], ["Ga", 0.6667, 0.3333, 0.2253], ["Ga", 0.8333, 0.6667, 0.2253], ["Ga", 0.8333, 0.1667, 0.2253], ["N", 0.1667, 0.6667, 0.2392], ["N", 0.3333, 1.0, 0.2392], ["N", 0.1667, 0.1667, 0.2392], ["N", 0.3333, 0.5, 0.2392], ["N", 0.5, 0.8333, 0.2392], ["N", 0.5, 0.3333, 0.2392], ["N", 0.6667, 0.6667, 0.2392], ["N", 0.8333, 1.0, 0.2392], ["N", 0.6667, 0.1667, 0.2392], ["N", 0.8333, 0.5, 0.2392], ["N", 0.0, 0.8333, 0.2392], ["N", 1.0, 0.3333, 0.2392], ["H", 0.3333, 1.0, 0.2613], ["H", 0.1667, 0.1667, 0.2613], ["H", 0.3333, 0.5, 0.2613], ["H", 0.5, 0.8333, 0.2613], ["H", 0.6667, 0.6667, 0.2613], ["H", 0.6667, 0.1667, 0.2613], ["H", 0.8333, 0.5, 0.2613], ["H", 0.0, 0.8333, 0.2613], ["H", 1.0, 0.3333, 0.2613], ["O", 0.663, 0.7483, 0.8558], ["Sn", 0.6546, 0.5005, 0.9341], ["O", 0.5219, 0.5377, 0.9592], ["O", 0.6488, 0.9709, 0.6914], ["Ta", 0.7775, 0.6931, 0.8738], ["O", 0.3914, 0.7576, 0.8649], ["O", 0.8761, 0.0598, 0.9144], ["Sn", 0.3203, 0.537, 0.7264], ["O", 0.3393, 0.6991, 0.646], ["O", 0.4739, 0.3251, 0.6934], ["O", 0.3968, 0.5514, 0.686], ["O", 0.9895, 0.3018, 0.7496], ["Sn", 0.4684, 0.906, 0.7115], ["O", 0.6541, 0.1407, 0.9114], ["Ta", 0.0737, 0.9561, 0.8333], ["O", 0.2536, 0.0042, 0.8105], ["O", 0.7717, 0.582, 0.8441], ["Sn", 0.3061, 0.5492, 0.8692], ["O", 0.1171, 0.6202, 0.9129], ["O", 0.007, 0.4535, 0.7964], ["O", 0.5121, 0.3244, 0.9094], ["O", 0.0725, 0.3453, 0.9117], ["Sn", 0.4257, 0.4351, 0.8008], ["Ta", 0.0623, 0.1754, 0.9315], ["O", 0.4575, 0.9222, 0.7547], ["O", 0.2599, 0.7796, 0.7037], ["O", 0.9903, 0.6389, 0.6928], ["Sn", 0.3139, 0.8972, 0.7842], ["O", 0.8509, 0.314, 0.6937], ["O", 0.6921, 0.1981, 0.7534], ["O", 0.4577, 0.0738, 0.7075], ["Sn", 0.9247, 0.9276, 0.7339], ["O", 0.6226, 0.6027, 0.7954], ["O", 0.9993, 0.7831, 0.8124], ["O", 0.8068, 0.8236, 0.693], ["O", 0.9375, 0.0923, 0.7012], ["Ta", 0.189, 0.536, 0.8072], ["O", 0.5073, 0.0438, 0.8019], ["O", 0.1386, 0.5203, 0.702], ["O", 0.599, 0.8376, 0.794], ["O", 0.0088, 0.5042, 0.6454], ["Sn", 0.9951, 0.6643, 0.9375], ["O", 0.1543, 0.3411, 0.9607], ["O", 0.7632, 0.439, 0.7905], ["O", 0.0626, 0.0774, 0.7583], ["O", 0.0078, 0.0624, 0.8176], ["O", 0.3163, 0.3807, 0.8769], ["Sn", 0.6063, 0.6467, 0.6801], ["Sn", 0.4921, 0.1577, 0.9377], ["O", 0.1689, 0.3299, 0.6503], ["Sn", 0.4851, 0.1752, 0.6717], ["O", 0.5572, 0.8739, 0.9129], ["Sn", 0.653, 0.0226, 0.7748], ["Sn", 0.5416, 0.8031, 0.8349], ["O", 0.6657, 0.8566, 0.9597], ["O", 0.9487, 0.8534, 0.8662], ["O", 0.6223, 0.994, 0.851], ["O", 0.8314, 0.7538, 0.7622], ["Ta", 0.7991, 0.9897, 0.6711], ["O", 0.0618, 0.8999, 0.7108], ["Sn", 0.1762, 0.6615, 0.6674], ["Sn", 0.8446, 0.4616, 0.671], ["O", 0.8361, 0.1646, 0.9624], ["Sn", 0.4547, 0.1795, 0.8181], ["O", 0.6654, 0.8098, 0.6489], ["Sn", 0.814, 0.634, 0.8], ["Sn", 0.016, 0.3004, 0.7064], ["O", 0.147, 0.8018, 0.7588], ["Sn", 0.3309, 0.3489, 0.6727], ["Ta", 0.1031, 0.6591, 0.7325], ["O", 0.336, 0.5711, 0.9119], ["O", 0.2086, 0.0809, 0.8598], ["O", 0.4776, 0.1493, 0.8599], ["O", 0.7433, 0.9291, 0.748], ["O", 0.8268, 0.637, 0.6516], ["O", 0.2066, 0.5941, 0.7541], ["O", 0.1368, 0.8111, 0.6486], ["O", 0.2854, 0.7346, 0.8069], ["O", 0.138, 0.498, 0.846], ["Sn", 0.021, 0.1905, 0.7836], ["O", 0.6546, 0.3428, 0.958], ["O", 0.6244, 0.5974, 0.7205], ["Ta", 0.3565, 0.2371, 0.8797], ["O", 0.8244, 0.639, 0.9607], ["O", 0.5192, 0.4986, 0.6476], ["O", 0.5418, 0.0303, 0.9608], ["O", 0.2114, 0.3292, 0.7122], ["O", 0.436, 0.3321, 0.8391], ["O", 0.4846, 0.7389, 0.7251], ["O", 0.394, 0.5767, 0.8262], ["Ta", 0.1609, 0.5033, 0.9353], ["O", 0.8321, 0.1294, 0.6451], ["O", 0.1366, 0.8224, 0.959], ["O", 0.0248, 0.0481, 0.9614], ["O", 0.6721, 0.329, 0.6494], ["O", 0.2002, 0.3625, 0.7971], ["O", 0.9612, 0.96, 0.6483], ["O", 0.8363, 0.1755, 0.7938], ["O", 0.4402, 0.2789, 0.7838], ["O", 0.8372, 0.598, 0.9065], ["O", 0.2012, 0.1707, 0.9108], ["Sn", 0.512, 0.6964, 0.9351], ["O", 0.0158, 0.5096, 0.9613], ["Ta", 0.7152, 0.0366, 0.9347], ["Ta", 0.846, 0.3545, 0.7689], ["Sn", 0.622, 0.7087, 0.7559], ["O", 0.3265, 0.1784, 0.6481], ["O", 0.4874, 0.0267, 0.6482], ["O", 0.3706, 0.0247, 0.9066], ["O", 0.3521, 0.1705, 0.9611], ["Sn", 0.5018, 0.9923, 0.8822], ["O", 0.6327, 0.6419, 0.9087], ["Sn", 0.9817, 0.8176, 0.673], ["O", 0.3329, 0.6473, 0.9607], ["O", 0.9238, 0.5101, 0.7427], ["O", 0.418, 0.5391, 0.7636]]}, "definitions": "The barrier for holes is the channel's valence edge less the insulator's, and that for electrons is the insulator's conduction edge less the channel's. By our own rule, the glass's valence edge passes over one filled level for every 20 anions, which in oxides usually puts it 0.2 to 0.7 eV under the highest, and with nitrogen can put it further. Its conduction edge passes over up to as many empty levels that are spread over fewer than ten atoms.", "run_times": ["r²SCAN and HSE06 on the channel's crystal (4 atoms): 11 s on 16 vCPUs (Intel Xeon).", "melt, quench and vibrations of the glass with PET-MAD, 6 runs (104 atoms): 1,802 to 2,399 s each on 4 vCPUs (AMD EPYC).", "r²SCAN relaxation of the glass in the DFT code, 6 runs (104 atoms): 273 to 554 s each on 16 vCPUs (Intel Xeon).", "levels of the glass in the DFT code, once with HSE06 and twice with dielectric-dependent PBE0, 6 runs (104 atoms): 422 to 854 s each on 16 vCPUs (Intel Xeon).", "melt and quench of the insulator on the channel with PET-MAD, 10 runs (284 atoms): 548 to 3,017 s each on 16 vCPUs (AMD EPYC, Intel Xeon).", "r²SCAN relaxation of the stack in the DFT code, 10 runs (374 atoms): 491 to 1,434 s each on 16 vCPUs (Intel Xeon)."]}